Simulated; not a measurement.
{"formula": "LaRh3Sn2", "space_group": "P6mm", "property": "relaxed structure and formation energy", "method": {"name": "r²SCAN", "program": "dft", "known_error": "On alloys and other crystals with few anions or none in our tests, it missed measured formation enthalpies by 0.05 eV per atom and volumes by 1.5% on average. Its competing phases and elements may have used any of our builds. Put on one zero, their energies agreed within 0.13 meV per atom in nine of ten, but about one magnetic run in fifty ended in another state."}, "notes": ["The values with spin–orbit coupling rest on a further run, with no atom moved. All the others leave it out.", "The hull is built from a list of measured and predicted phases of these elements, in the same method. Most of those were relaxed by a learned potential and then loosely by DFT, which in a few left the potential's cell as it was.", "In our tests the cohesive energies of 22 transition metals missed by 0.4 eV per atom on average, and a compound carries its elements' errors in proportion.", "The states at the Fermi level are averaged over about 0.1 eV.", "The formation energy is relative to double hcp La, fcc Rh and grey Sn.", "r²SCAN puts grey tin, the reference for Sn, about 0.1 eV per atom too far below white tin, the metal (against the real difference in Mehl et al., arXiv:2010.07168). So a metal's formation energy can be about 0.1 eV too high for each Sn atom, as our fit to measured intermetallics also finds, with a wide scatter. That changes its energy above the hull only where elemental Sn is a competing phase."], "caution": "Some of these results are doubtful; see the notes after them.", "structure": {"cell": {"a": 5.789, "c": 4.201}, "sites": [["La", "1a", 0, 0, 0], ["Rh", "3c", 0.5, 0, 0.2147], ["Sn", "2b", "1/3", "2/3", 0.708]], "relaxed_in": "r²SCAN", "before_relaxation": {"source": "a guess, made by putting other elements into another crystal's structure, and relaxing or resizing it with learned potentials", "space_group": "P6mm", "cell": {"a": 5.807, "c": 4.234}, "sites": [["La", "1a", 0, 0, 0], ["Rh", "3c", 0.5, 0, 0.0639], ["Sn", "2b", "1/3", "2/3", 0.561]]}}, "values": {"formation_energy_eV_per_atom": -0.762, "energy_above_hull_meV_per_atom": 0, "cohesive_energy_eV_per_atom": 5.22, "band_gap_eV": 0.0, "states_at_fermi_level_per_eV_per_atom": 0.29, "unenhanced_sommerfeld_coefficient_mJ_per_K2_per_mol_of_atoms": 0.69, "density_g_per_cm3": 9.33, "volume_Å3_per_atom": 20.32, "magnetic_order": "none", "formation_energy_with_spin_orbit_eV_per_atom": -0.759, "band_gap_with_spin_orbit_eV": 0.0, "states_at_fermi_level_with_spin_orbit_per_eV_per_atom": 0.29, "dimensions_of_bonding": 3, "is_polar": true, "nearest_neighbours_Å": {"Rh–Sn": 2.66, "La–Rh": 3.03}, "neighbours": {"La": "6 Rh at 3.03 Å and 6 Sn at 3.56 Å", "Rh": "4 Sn (2 at 2.66 and 2 at 2.71 Å), 4 Rh at 2.89 Å and 2 La at 3.03 Å", "Sn": "6 Rh (3 at 2.66 and 3 at 2.71 Å), 3 Sn at 3.34 Å and 3 La at 3.56 Å"}, "lowest_mixture_of_other_formulas": [{"formula": "La2Rh4Sn3", "space_group": "Cmce", "share_of_atoms": 0.75, "formation_energy_eV_per_atom": -0.82, "structure_is_from": "OQMD"}, {"formula": "Rh2Sn", "space_group": "Pnma", "share_of_atoms": 0.25, "formation_energy_eV_per_atom": -0.373, "structure_is_from": "the Materials Project"}], "energy_above_that_mixture_meV_per_atom": -54}, "notes_on_the_results": {"notes": ["DFT reaches this structure both by itself and after a learned potential has taken the relaxation's first steps. No distortion of lower symmetry was looked for, except any that an order of spins or orbitals brings, so the crystal may be unstable against one.", "The crystal's relaxation moved far from the starting structure.", "Another structure of this formula, one built by analogy with a form of LaRh₃Si₂, in space group Imma, lies 49 meV per atom above the crystal.", "No lower state came from starting with parallel spins."]}, "run_times": {"relaxation_and_ground_state": ["The learned potential PET-MAD, first guess at the structure, which DFT may not use (6 atoms): 11 s on 4 vCPUs (AMD EPYC).", "r²SCAN single point, 6 runs (6 atoms): from 8 s (324 k-points, light settings) to 17 s (972 k-points) on 4 vCPUs (AMD EPYC), summing to 75 s.", "r²SCAN relaxation, 2 runs (6 atoms): 14 s (175 k-points, 5 steps) and 23 s (441 k-points, 7 steps) on 4 vCPUs (AMD EPYC).", "r²SCAN relaxation (6 atoms, 972 k-points, 3 steps): 10 s on 16 vCPUs (AMD EPYC).", "r²SCAN single point with band energies (6 atoms, 490 k-points, bands at 171 k-points): 21 s on 4 vCPUs (AMD EPYC).", "r²SCAN single point with density of states (6 atoms, 175 k-points, 1,400-point k-mesh for the density of states): 16 s on 4 vCPUs (AMD EPYC).", "r²SCAN+SOC single point with density of states (6 atoms, 175 k-points, 1,400-point k-mesh for the density of states): 15 s on 16 vCPUs (AMD EPYC).", "Together these used 17 vCPU-minutes."]}}